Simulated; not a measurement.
{"material": "K(110) on Ta₂Si(112) (CuAl₂ structure)", "family": "metal films on silicides and a germanide", "design": {"metal": "K(110)", "substrate": "Ta2Si(112)"}, "interface": "K(110) on Ta₂Si(112) (CuAl₂ structure)", "metal_structure": "bcc", "model": "A clean film on a clean face, at 0 K. It is strained to a common cell with at least six of its atoms to a layer, and never to a smaller one or a multiple of that, even where the two lattices match, so it usually meets the face at many different sites. The work of adhesion is the work to part them, or twice the metal's surface energy if that is less. The contact angle follows from it by the Young–Dupré equation.", "method": "r²SCAN+rVV10 with PAW at 450 eV, in the DFT code. The learned potential PET-MAD searched for the face's reconstruction and the film's placing, and DFT relaxed the lowest that it found, with the ceramic's lower half held and the film's outer layers rigid. There is no dipole correction. Each material's crystal and surface energy, and an insulator's band edges, were calculated once beforehand, and aren't among this design's timed runs.", "check_against_measurements": {"summary": "No measurement of wetting was found for these crystals, so the values are unchecked. On insulating oxides and halides, the same method's changes were 0.73 J/m² off, against 0.84 for predicting none.", "properties": {}}, "known_limit": "The work to part is the strained film's, while the metal's surface energy is the unstrained one. The contact angle, the cap on the work of adhesion and any interface energy therefore mix the two, and may be biased where the strain changes the film's area by over 5%, as it does in this cell. The size of that bias wasn't calculated.", "warnings": ["To fit the cell, the film is strained by over 7% in one direction, far more than a thick film would hold. The work to part is that strained film's, while the metal's surface energy, which sets the contact angle and caps the work of adhesion, is the unstrained one."], "caution": "Some of these results are doubtful; see the notes after them.", "work_of_adhesion_J_per_m2": 0.26, "work_to_part_J_per_m2": 1.13, "work_to_part_before_sides_relax_J_per_m2": 1.22, "work_to_part_by_PET_MAD_J_per_m2": 0.89, "given_back_as_sides_relax_J_per_m2": {"film": 0.06, "ceramic": 0.02}, "contact_angle_degrees": 0, "metal_surface_energy_J_per_m2": 0.13, "ceramic_surface_energy_mean_of_both_faces_J_per_m2": 2.95, "first_layer_above_highest_ceramic_atom_angstrom": 2.53, "first_layer_to_nearest_ceramic_atom": {"K–Ta": {"least_angstrom": 3.59, "mean_angstrom": 3.69, "film_atoms": 7, "film_atoms_near_the_least": 7, "near_means_within_angstrom": 0.35}, "K–Si": {"least_angstrom": 3.08, "mean_angstrom": 3.42, "film_atoms": 7, "film_atoms_near_the_least": 4, "near_means_within_angstrom": 0.35}}, "in_the_top_angstrom_of_a_cell_of_the_bare_face": "4 Ta and 2 Si", "area_angstrom2": 131.3, "film_principal_strains": [0.026, -0.0804], "angle_as_laid_between_film_shortest_in_plane_bond_and_face_shortest_repeat_degrees": 52.4, "k_mesh": [5, 1, 1], "crystals": ["Ta₂Si is indexed in I4/mcm, with a = 6.153 Å, c = 5.041 Å, as DFT relaxed it. It started from the Materials Project's entry mp-2783, which PET-MAD relaxed first."], "structure_relaxed_by_PET_MAD": {"cell_angstrom": [[0.0, 5.028, 0.0], [-26.105, 0.0, 0.0], [0.0, 0.0, 32.289]], "elements": ["Ta", "Ta", "Ta", "Ta", "Ta", "Ta", "Ta", "Ta", "Ta", "Si", "Si", "Si", "Si", "Si", "Si", "Ta", "Ta", "Ta", "Ta", "Ta", "Ta", "Si", "Si", "Si", "Ta", "Ta", "Ta", "Ta", "Ta", "Ta", "Si", "Si", "Si", "Ta", "Ta", "Ta", "Ta", "Ta", "Ta", "Ta", "Ta", "Ta", "Si", "Si", "Si", "Si", "Si", "Si", "Ta", "Ta", "Ta", "Ta", "Ta", "Ta", "Ta", "Ta", "Ta", "Si", "Si", "Si", "Ta", "Ta", "Ta", "Ta", "Ta", "Ta", "Si", "Si", "Si", "Ta", "Ta", "Ta", "K", "K", "K", "K", "K", "K", "K", "K", "K", "K", "K", "K", "K", "K", "K", "K", "K", "K", "K", "K", "K", "K", "K", "K", "K", "K", "K", "K"], "positions_angstrom": [[-6.525, 0.607, 5.5], [-15.227, 0.607, 5.5], [-23.929, 0.607, 5.5], [-0.762, 4.512, 5.949], [-9.463, 4.512, 5.949], [-18.165, 4.512, 5.949], [-3.586, 4.514, 5.953], [-12.288, 4.514, 5.953], [-20.99, 4.514, 5.953], [-4.317, 1.955, 5.599], [-13.018, 1.955, 5.599], [-21.72, 1.955, 5.599], [-0.033, 1.954, 5.601], [-8.735, 1.954, 5.601], [-17.436, 1.954, 5.601], [-6.526, 3.147, 6.502], [-15.228, 3.147, 6.502], [-23.93, 3.147, 6.502], [-2.176, 1.872, 7.152], [-10.878, 1.872, 7.152], [-19.58, 1.872, 7.152], [-0.003, 3.14, 7.974], [-8.704, 3.14, 7.974], [-17.406, 3.14, 7.974], [-5.096, 0.658, 7.954], [-13.798, 0.658, 7.954], [-22.5, 0.658, 7.954], [-7.957, 0.658, 7.955], [-16.659, 0.658, 7.955], [-25.36, 0.658, 7.955], [-4.348, 3.14, 7.974], [-13.05, 3.14, 7.974], [-21.752, 3.14, 7.974], [-2.175, 4.443, 8.684], [-10.877, 4.443, 8.684], [-19.579, 4.443, 8.684], [-6.527, 3.07, 9.459], [-15.226, 3.061, 9.461], [-23.93, 3.058, 9.465], [-0.774, 1.865, 10.165], [-9.48, 1.867, 10.144], [-18.174, 1.86, 10.15], [-4.371, 4.417, 10.138], [-13.078, 4.412, 10.132], [-21.779, 4.406, 10.135], [-26.089, 4.413, 10.138], [-8.686, 4.416, 10.126], [-17.373, 4.411, 10.127], [-3.583, 1.868, 10.154], [-12.286, 1.863, 10.152], [-20.981, 1.858, 10.139], [-6.54, 0.67, 10.988], [-15.225, 0.662, 11.005], [-23.936, 0.655, 11.015], [-2.171, 4.35, 11.598], [-10.879, 4.342, 11.556], [-19.562, 4.328, 11.546], [-26.09, 0.545, 12.598], [-8.71, 0.543, 12.511], [-17.394, 0.534, 12.526], [-5.1, 3.027, 12.193], [-13.786, 3.017, 12.193], [-22.471, 3.0, 12.202], [-7.986, 3.033, 12.182], [-16.669, 3.021, 12.189], [-25.344, 3.026, 12.191], [-4.396, 0.546, 12.503], [-13.058, 0.533, 12.534], [-21.73, 0.514, 12.473], [-2.2, 1.888, 12.682], [-10.884, 1.893, 12.661], [-19.573, 1.881, 12.66], [-19.402, 4.322, 15.232], [-15.232, 5.85, 14.974], [-10.932, 4.421, 15.26], [-26.235, 2.722, 15.644], [-23.443, 5.561, 15.033], [-32.853, 1.138, 14.997], [-29.386, 4.558, 15.387], [-18.431, 6.108, 19.174], [-14.699, 3.728, 19.119], [-11.027, 1.552, 19.268], [-26.026, 5.149, 19.38], [-22.316, 2.997, 19.052], [-33.487, 4.211, 19.036], [-29.781, 2.142, 19.236], [-18.511, 3.331, 23.04], [-14.781, 6.204, 23.04], [-11.052, 4.049, 23.04], [-25.969, 2.612, 23.04], [-22.24, 5.486, 23.04], [-33.428, 1.894, 23.04], [-29.699, 4.767, 23.04], [-18.511, 5.845, 26.789], [-14.781, 3.69, 26.789], [-11.052, 1.535, 26.789], [-25.969, 5.127, 26.789], [-22.24, 2.972, 26.789], [-33.428, 4.408, 26.789], [-29.699, 2.253, 26.789]]}, "structure_relaxed_by_DFT": {"cell_angstrom": [[0.0, 5.028, 0.0], [-26.105, 0.0, 0.0], [0.0, 0.0, 32.289]], "elements": ["Ta", "Ta", "Ta", "Ta", "Ta", "Ta", "Ta", "Ta", "Ta", "Si", "Si", "Si", "Si", "Si", "Si", "Ta", "Ta", "Ta", "Ta", "Ta", "Ta", "Si", "Si", "Si", "Ta", "Ta", "Ta", "Ta", "Ta", "Ta", "Si", "Si", "Si", "Ta", "Ta", "Ta", "Ta", "Ta", "Ta", "Ta", "Ta", "Ta", "Si", "Si", "Si", "Si", "Si", "Si", "Ta", "Ta", "Ta", "Ta", "Ta", "Ta", "Ta", "Ta", "Ta", "Si", "Si", "Si", "Ta", "Ta", "Ta", "Ta", "Ta", "Ta", "Si", "Si", "Si", "Ta", "Ta", "Ta", "K", "K", "K", "K", "K", "K", "K", "K", "K", "K", "K", "K", "K", "K", "K", "K", "K", "K", "K", "K", "K", "K", "K", "K", "K", "K", "K", "K"], "positions_angstrom": [[-6.525, 0.607, 5.5], [-15.227, 0.607, 5.5], [-23.929, 0.607, 5.5], [-0.762, 4.512, 5.949], [-9.463, 4.512, 5.949], [-18.165, 4.512, 5.949], [-3.586, 4.514, 5.953], [-12.288, 4.514, 5.953], [-20.99, 4.514, 5.953], [-4.317, 1.955, 5.599], [-13.018, 1.955, 5.599], [-21.72, 1.955, 5.599], [-0.033, 1.954, 5.601], [-8.735, 1.954, 5.601], [-17.436, 1.954, 5.601], [-6.526, 3.147, 6.502], [-15.228, 3.147, 6.502], [-23.93, 3.147, 6.502], [-2.176, 1.872, 7.152], [-10.878, 1.872, 7.152], [-19.58, 1.872, 7.152], [-0.003, 3.14, 7.974], [-8.704, 3.14, 7.974], [-17.406, 3.14, 7.974], [-5.096, 0.658, 7.954], [-13.798, 0.658, 7.954], [-22.5, 0.658, 7.954], [-7.957, 0.658, 7.955], [-16.659, 0.658, 7.955], [-25.36, 0.658, 7.955], [-4.348, 3.14, 7.974], [-13.05, 3.14, 7.974], [-21.752, 3.14, 7.974], [-2.175, 4.443, 8.684], [-10.877, 4.443, 8.684], [-19.579, 4.443, 8.684], [-6.526, 3.095, 9.465], [-15.227, 3.086, 9.467], [-23.931, 3.087, 9.469], [-0.742, 1.868, 10.163], [-9.453, 1.873, 10.146], [-18.146, 1.87, 10.152], [-4.359, 4.424, 10.159], [-13.068, 4.418, 10.156], [-21.768, 4.411, 10.157], [-26.098, 4.417, 10.163], [-8.694, 4.418, 10.151], [-17.384, 4.416, 10.155], [-3.599, 1.879, 10.151], [-12.308, 1.874, 10.154], [-21.0, 1.868, 10.139], [-6.537, 0.67, 10.953], [-15.227, 0.663, 10.97], [-23.936, 0.659, 10.969], [-2.177, 4.398, 11.632], [-10.88, 4.402, 11.593], [-19.568, 4.39, 11.586], [-26.087, 0.589, 12.534], [-8.706, 0.589, 12.466], [-17.398, 0.586, 12.482], [-5.128, 3.066, 12.218], [-13.819, 3.058, 12.223], [-22.487, 3.048, 12.246], [-7.95, 3.068, 12.22], [-16.639, 3.058, 12.227], [-25.306, 3.053, 12.207], [-4.387, 0.595, 12.454], [-13.056, 0.586, 12.48], [-21.735, 0.576, 12.43], [-2.194, 1.939, 12.672], [-10.878, 1.956, 12.648], [-19.579, 1.95, 12.654], [-19.364, 4.448, 15.227], [-15.21, 5.841, 14.96], [-10.929, 4.468, 15.227], [-26.214, 2.803, 15.712], [-23.496, 5.523, 14.959], [-32.858, 1.061, 15.003], [-29.437, 4.523, 15.323], [-18.454, 6.084, 19.238], [-14.745, 3.708, 19.096], [-11.048, 1.577, 19.241], [-25.988, 5.167, 19.47], [-22.258, 2.993, 18.985], [-33.479, 4.218, 19.09], [-29.764, 2.137, 19.219], [-18.511, 3.332, 23.063], [-14.782, 6.205, 23.063], [-11.052, 4.05, 23.063], [-25.97, 2.614, 23.063], [-22.24, 5.487, 23.063], [-33.428, 1.895, 23.063], [-29.699, 4.768, 23.063], [-18.511, 5.846, 26.812], [-14.782, 3.691, 26.812], [-11.052, 1.536, 26.812], [-25.97, 5.128, 26.812], [-22.24, 2.973, 26.812], [-33.428, 4.409, 26.812], [-29.699, 2.254, 26.812]]}, "work_of_adhesion_is_capped": "The calculated work to part is larger than the metal's own work of cohesion, so the work of adhesion is the latter. The work to part is the interface's, and a margin of under about 0.1 J/m² doesn't settle which would break first.", "notes_on_the_results": {"warnings": ["The first layer's atoms have moved sideways against one another by 0.8 Å in rms, so that layer has turned or rearranged under the rest of the film, and the results are for that structure. In PET-MAD this placing takes 0.89 J/m² to part, against a median of 0.89 for all 16."]}, "run_times": ["search of a film's placings with PET-MAD (100 atoms): 65 s on 16 vCPUs (AMD EPYC).", "r²SCAN+rVV10 relaxation of a slab, 5 runs (28 to 100 atoms): 27 to 480 s each on 16 vCPUs (AMD EPYC, Intel Xeon)."]}